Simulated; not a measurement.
{"material": "amorphous Al₈₂Ti₁₃Ta₅ oxide", "nominal_atomic_percent": {"Al": 31.36, "O": 61.76, "Ta": 1.91, "Ti": 4.97}, "how_its_cells_were_made": "The learned potential PET-MAD-S 1.6 cooled 6 melts of about 102 atoms (starting temperature 2900 to 3200 K) at 65 to 71 K/ps, with its pressure corrected to DFT's, to 45% of their starting temperature, and then to 300 K in a few ps. VASP, in r²SCAN+rVV10 without spin, then relaxed each glass's atoms and volume at 0 K. Springs kept the hot anions from pairing. So fast a quench leaves more disorder than a real glass has, and the composition may really crystallise or unmix.", "cell": "Number 1 of 6. One cell's values scatter about the glass's.", "atoms_in_the_cell": {"Al": 32, "O": 63, "Ta": 2, "Ti": 5}, "structure": {"method": "A learned potential's quench, last relaxed in r²SCAN+rVV10 by our DFT code.", "cubic_cell_side_angstrom": 10.356, "positions_angstrom": {"Al": [[0.03, 7.64, 3.66], [6.44, 9.4, 0.36], [3.36, 8.44, 0.47], [7.96, 6.57, 9.79], [6.18, 4.83, 7.8], [1.07, 5.66, 5.21], [5.68, 0.91, 4.44], [8.92, 2.49, 2.73], [4.62, 8.6, 3.09], [6.89, 4.24, 4.63], [0.5, 0.05, 3.42], [5.32, 7.65, 8.8], [1.41, 8.92, 6.18], [1.63, 1.54, 6.19], [3.51, 3.73, 5.96], [10.15, 7.19, 8.38], [5.84, 5.25, 0.75], [4.17, 0.49, 10.08], [0.23, 8.57, 0.65], [8.25, 6.34, 6.07], [3.34, 0.84, 2.48], [9.55, 2.93, 5.38], [3.97, 10.3, 7.33], [9.08, 1.3, 7.83], [7.86, 3.29, 10.01], [9.1, 0.83, 0.57], [7.98, 6.63, 2.8], [1.11, 10.1, 8.75], [1.43, 2.97, 3.67], [10.16, 4.94, 1.39], [2.6, 6.02, 2.39], [6.15, 2.17, 1.61]], "O": [[1.47, 5.59, 0.99], [1.73, 8.05, 10.25], [1.61, 6.62, 3.8], [6.33, 5.68, 9.38], [8.9, 4.73, 0.08], [7.52, 5.92, 4.3], [8.07, 2.32, 1.23], [0.52, 4.02, 5.02], [5.13, 6.34, 7.35], [3.27, 10.1, 1.15], [3.34, 4.62, 9.39], [8.92, 1.85, 9.47], [8.59, 2.49, 6.7], [2.53, 4.31, 3.12], [2.77, 2.49, 4.97], [7.13, 6.35, 1.3], [8.56, 8.26, 3.38], [4.3, 10.27, 3.66], [8.4, 3.28, 4.16], [5.03, 8.83, 7.4], [3.19, 2.02, 10.32], [0.51, 8.7, 7.73], [3.46, 7.66, 2.11], [9.98, 6.66, 5.46], [7.51, 0.4, 7.5], [6.12, 8.87, 2.15], [4.88, 7.59, 4.49], [3.9, 7.0, 9.73], [0.51, 9.16, 4.72], [0.42, 0.95, 7.58], [6.92, 3.25, 8.43], [4.82, 1.33, 8.41], [2.86, 10.21, 8.79], [1.13, 6.05, 8.36], [2.67, 7.73, 6.24], [4.33, 5.31, 1.74], [1.72, 1.26, 2.9], [8.67, 6.37, 7.96], [0.14, 10.22, 10.25], [4.81, 3.64, 7.25], [4.67, 4.78, 4.87], [7.2, 4.86, 6.36], [4.83, 9.12, 9.97], [2.49, 10.35, 6.26], [6.73, 1.18, 3.0], [0.05, 3.39, 2.33], [7.5, 7.92, 6.34], [6.17, 2.55, 5.27], [8.07, 9.83, 0.95], [0.51, 8.87, 2.33], [0.31, 1.58, 4.91], [2.35, 2.74, 7.38], [6.91, 9.91, 4.7], [9.68, 6.23, 2.5], [6.12, 3.54, 0.42], [9.37, 0.73, 2.67], [4.41, 2.26, 2.41], [9.56, 7.47, 10.08], [5.19, 0.6, 6.16], [2.6, 5.25, 6.06], [5.8, 0.8, 0.48], [6.25, 3.92, 2.93], [6.94, 8.11, 9.5]], "Ta": [[3.57, 2.92, 8.79], [4.07, 6.61, 5.83]], "Ti": [[2.25, 6.11, 9.69], [6.65, 9.39, 6.49], [4.43, 4.01, 3.06], [7.64, 9.78, 2.91], [6.4, 2.07, 7.06]]}}, "density": {"method": "The volume that VASP's r²SCAN+rVV10 gave after the learned potential's quench.", "known_error": "It was 4% from the measured density (root mean square) in 45 oxide glasses and dense films.", "g_per_cm3": 3.7}, "thermal_conductivity": {"method": "Calculated by the harmonic theory of Allen and Feldman, in r²SCAN+rVV10 without spin, by our plane-wave PAW DFT code. That relaxed the cell's atoms again at its volume, to 0.003 eV/Å, and found its force constants by perturbation theory, at 500 eV and Γ. They were interpolated to 4×4×4 wavevectors, with the long-ranged forces of the Born charges. A mode's diffusivity sums its couplings to the others by the heat flux, and we gave that sum's delta function a Gaussian's standard deviation of 1.5 meV, which is four spacings of the lower half of the modes. The modes have Bose–Einstein statistics, and the structure is frozen at every temperature. Anharmonicity, the long free paths of sound waves, any electrons' heat and a film's interfaces are left out.", "known_error": "It usually reads low, and it failed its check on films. For about 55 bulk oxide glasses at room temperature, it gave a median 0.8 of the measured value, and 0.65 to 1.1 for eight in ten. About a quarter of those were measured as diffusivities, which we multiplied by our own heat capacities. For 19 oxide and nitride films the median was 0.8 too, but that range was 0.5 to 1.6, and it predicted the changes between one laboratory's films no better than assuming none. In–Zn and In–Ga–Zn oxides read 0.45 to 0.75, and no oxide of Hf or Zr could be checked. Other temperatures are nearly unchecked, and the cold values can be much lower still, as Si₃N₄'s was at 100 K.", "at_300_k_w_per_m_k": 1.36, "along_x_y_and_z_at_300_k_w_per_m_k": [1.28, 1.39, 1.4], "by_temperature_w_per_m_k": {"100 K": 0.499, "150 K": 0.805, "200 K": 1.05, "250 K": 1.23, "300 K": 1.36, "400 K": 1.53, "500 K": 1.63, "600 K": 1.69}}, "dielectric_response": {"method": "Perturbation theory in r²SCAN+rVV10 by our DFT code, on a shifted 2×2×2 mesh, with the ions' part from the harmonic modes at Γ. One soft mode can dominate that part in a cell.", "known_error": "These weren't themselves checked against measurements. In 356 oxide cells both constants were a median 2% above those of a method in VASP, whose static constant erred by about 25% against measured oxides. That one was 1.6 to 1.8 times too high for five of nine films with much La or Zr, and only 0.4 to 0.6 of the four highest measured constants, those of Nb₂O₅, SrTa₂O₆, LaLuO₃ and a bismuth borate.", "electronic_dielectric_constant": 3.26, "static_dielectric_constant": 10.4, "mean_born_charges_e": {"Al": 2.92, "O": -1.97, "Ta": 4.82, "Ti": 4.24}}, "run_times": ["r²SCAN+rVV10 relaxation, perturbation theory with a field and Allen–Feldman sums in our DFT code (102 atoms): 349 s on 16 vCPUs (AMD EPYC)."]}